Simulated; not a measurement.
{"formula": "Sc3Mg2Hf", "space_group": "P4/mmm", "property": "relaxed structure and formation energy", "method": {"name": "r²SCAN", "program": "dft", "known_error": "On alloys and other crystals with few anions or none in our tests, it missed measured formation enthalpies by 0.05 eV per atom and volumes by 1.5% on average. Its competing phases and elements may have used any of our builds. Put on one zero, their energies agreed within 0.13 meV per atom in nine of ten, but about one magnetic run in fifty ended in another state."}, "notes": ["A learned potential took the relaxation's first steps, and DFT finished it. No distortion of lower symmetry was looked for, except any that an order of spins or orbitals brings, so the crystal may be unstable against one.", "The values with spin–orbit coupling rest on a further run, with no atom moved. All the others leave it out.", "The hull is built from a list of measured and predicted phases of these elements, in the same method. Most of those were relaxed by a learned potential and then loosely by DFT, which in a few left the potential's cell as it was.", "In our tests the cohesive energies of 22 transition metals missed by 0.4 eV per atom on average, and a compound carries its elements' errors in proportion.", "The states at the Fermi level are averaged over about 0.1 eV.", "A label such as Sc1 counts that element's sites, in the structure's order.", "The formation energy is relative to hcp Sc (ferromagnetic in r²SCAN, unlike the real metal; the moments lower that metal by about 40 meV per Sc atom), hcp Mg and hcp Hf.", "Our list of phases has no other structure of this formula, so none was compared."], "structure": {"cell": {"a": 3.25, "c": 13.289}, "sites": [["Sc", "1a", 0, 0, 0], ["Sc", "2g", 0, 0, 0.3378], ["Mg", "2h", 0.5, 0.5, 0.1656], ["Hf", "1d", 0.5, 0.5, 0.5]], "relaxed_in": "r²SCAN", "before_relaxation": {"source": "a calculated one from the Alexandria database", "space_group": "P4/mmm", "cell": {"a": 3.238, "c": 13.359}, "sites": [["Sc", "1a", 0, 0, 0], ["Sc", "2g", 0, 0, 0.3384], ["Mg", "2h", 0.5, 0.5, 0.1655], ["Hf", "1d", 0.5, 0.5, 0.5]]}}, "values": {"formation_energy_eV_per_atom": -0.017, "energy_above_hull_meV_per_atom": 12, "cohesive_energy_eV_per_atom": 3.66, "band_gap_eV": 0.0, "states_at_fermi_level_per_eV_per_atom": 0.78, "unenhanced_sommerfeld_coefficient_mJ_per_K2_per_mol_of_atoms": 1.84, "density_g_per_cm3": 4.28, "volume_Å3_per_atom": 23.4, "magnetic_order": "none", "formation_energy_with_spin_orbit_eV_per_atom": -0.019, "band_gap_with_spin_orbit_eV": 0.0, "states_at_fermi_level_with_spin_orbit_per_eV_per_atom": 0.79, "dimensions_of_bonding": 3, "is_polar": false, "nearest_neighbours_Å": {"Sc–Hf": 3.15, "Sc–Mg": 3.18}, "neighbours": {"Sc1": "8 Mg at 3.18 Å and 4 Sc at 3.25 Å [cuboctahedron]", "Sc2": "4 Hf at 3.15 Å, 4 Mg at 3.24 Å and 4 Sc at 3.25 Å [cuboctahedron]", "Mg": "8 Sc (4 at 3.18 and 4 at 3.24 Å) and 4 Mg at 3.25 Å [cuboctahedron]", "Hf": "8 Sc at 3.15 Å and 4 Hf at 3.25 Å [cuboctahedron]"}, "lowest_mixture_of_other_formulas": [{"formula": "Sc4Mg3", "space_group": "I4/mmm", "share_of_atoms": 0.778, "formation_energy_eV_per_atom": -0.036, "structure_is_from": "Alexandria"}, {"formula": "ScHf5", "space_group": "P-62m", "share_of_atoms": 0.2, "formation_energy_eV_per_atom": -0.006, "structure_is_from": "the Materials Project"}, {"formula": "Sc", "share_of_atoms": 0.022}], "energy_above_that_mixture_meV_per_atom": 12}, "notes_on_the_results": {"notes": ["No lower state came from starting with parallel or opposed spins."]}, "run_times": {"relaxation_and_ground_state": ["The learned potential PET-MAD, first guess at the structure, which DFT may not use (6 atoms): 14 s on 4 vCPUs (AMD EPYC).", "r²SCAN single point, 10 runs: from 10 s (6 atoms, 256 k-points, light settings) to 26 s (12 atoms, 128 k-points, spin-polarised, light settings) on 4 vCPUs (AMD EPYC), summing to 2.8 min.", "r²SCAN relaxation (6 atoms, 256 k-points, 5 steps): 16 s on 4 vCPUs (AMD EPYC).", "r²SCAN single point with band energies (6 atoms, 288 k-points, bands at 169 k-points): 17 s on 4 vCPUs (AMD EPYC).", "r²SCAN single point with density of states (6 atoms, 243 k-points, 1,944-point k-mesh for the density of states): 13 s on 4 vCPUs (AMD EPYC).", "r²SCAN+SOC single point with density of states (6 atoms, 243 k-points, 1,944-point k-mesh for the density of states): 15 s on 16 vCPUs (AMD EPYC).", "Together these used 19 vCPU-minutes."]}}